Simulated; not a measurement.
{"formula": "CuAu2F6", "space_group": "C2/c", "property": "orbital make-up of the electronic states", "method": {"name": "r²SCAN, with Löwdin's projections of the states", "program": "our DFT code", "known_error": "In our tests on 61 crystals, our DFT code and VASP agreed within 0.05 eV on a centre and 1 point on a share nine times in ten, but another choice of orbitals often changes a share by 10 to 60% of itself, and typically moves a centre by 0.1 eV, or by 0.3 for an early metal's d and 0.7 for a metal's p."}, "notes": ["Our DFT code projects the states on free atoms' orbitals, made orthogonal by Löwdin's method, and our own script averages over energy, so counts and shares are approximate.", "A shell's centre is the mean energy of the middle 80% of its filled states, over all its element's atoms, and its marks are the means around their 10% and 90% points. Its count includes its share of the bonds, so a formally empty shell has one too.", "What a shell has below the lowest energy that is counted, as in the 2s bands of N, O and F, is left out, so its count can be short.", "Energies are from the valence-band top, and states are counted down to −12 eV. A shell may have gaps between its marks, so its centre is a mean and needn't be a level. Weight in a distant band can pull a mark far out, and the centre too.", "The shares of the highest filled and the lowest empty state are means over any states that are degenerate with them. Those within 0.3 eV can differ, since a flatter band nearby can outweigh that state.", "The rest of the states lies in shells that aren't named, such as most elements' outer s, or in no orbital, as between the atoms. Most metals' empty p shells aren't projected on, so their neighbours' counts and shares take in part of that weight.", "These states are calculated without spin–orbit coupling, which would split Au 5d.", "The remaining notes are on the crystal's structure and ground state.", "r²SCAN can choose the wrong magnetic order, or give one to a crystal that really has none."], "caution": "The crystal's structure or ground state is in some doubt; see the notes after the results.", "values": {"filled_shells": {"Cu 3d": {"electrons_per_atom": 9.1, "centre_eV": -2.16, "lower_mark_eV": -5.1, "upper_mark_eV": -0.6}, "Au 5d": {"electrons_per_atom": 9.0, "centre_eV": -2.75, "lower_mark_eV": -5.8, "upper_mark_eV": -0.7}, "F 2p": {"electrons_per_atom": 5.6, "centre_eV": -3.77, "lower_mark_eV": -6.1, "upper_mark_eV": -1.1}}, "shares_within_0.3_eV_of_the_valence_band_top_percent": {"Cu 3d": 36, "F 2p": 34, "Au 5d": 25, "the rest": 5}, "shares_within_0.3_eV_of_the_conduction_band_bottom_percent": {"Cu 3d": 40, "Au 5d": 28, "F 2p": 25, "the rest": 7}, "shares_of_the_highest_filled_state_percent": {"Cu 3d": 39, "F 2p": 35, "Au 5d": 22, "the rest": 5}, "shares_of_the_lowest_empty_state_percent": {"Cu 3d": 47, "Au 5d": 24, "F 2p": 23, "the rest": 7}}, "structure": {"cell": {"a": 9.628, "b": 10.888, "c": 5.513, "beta": 114.1}, "sites": [["Cu", "4e", 0, 0.071, 0.25], ["Au", "8f", 0.1371, 0.3906, 0.2782], ["F", "8f", 0.1144, 0.0705, 0.6222], ["F", "8f", 0.1356, 0.2118, 0.2289], ["F", "8f", 0.1469, 0.4335, 0.8212]], "relaxed_in": "r²SCAN", "starting_structure": "a calculated one from the Alexandria database"}, "ground_state": {"method": "r²SCAN", "program": "our DFT code", "energy_above_hull_meV_per_atom": 76, "magnetic_order": "antiferromagnetic"}, "notes_on_the_results": {"notes": ["The remaining notes are on the crystal's structure and ground state.", "Without a U, the gap in r²SCAN of a compound with moments on an open d shell can be several times too narrow."]}, "run_times": {"this_property": ["Our DFT code, r²SCAN single point with density of states (18 atoms, 80 k-points, 704-point k-mesh for the density of states, spin-polarised): 2.2 min on 16 vCPUs (AMD EPYC)."]}}